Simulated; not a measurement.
{"formula": "Ba4Ir", "space_group": "I4_1/amd", "property": "Bader charges", "method": {"name": "r²SCAN, with Bader's analysis of the density", "program": "our DFT code", "known_error": "In our tests on over 100 crystals, our DFT code's and VASP's mean charges of an element differed by 0.01 e in the median, and by about 0.3 e at most, in perchlorates, where our DFT code's match a calculation with all the electrons."}, "notes": ["A Bader charge is not an oxidation state: in a salt it's usually smaller, and in an alloy it also counts how the atoms share the space.", "Our own script averages the atoms' charges, and gives any maximum of the density on a bond between two like atoms of a non-metal or metalloid to those atoms.", "The values leave out spin–orbit coupling.", "The remaining notes are on the crystal's structure and ground state.", "r²SCAN can give a metal moments that are too large, or that the real one lacks, and can choose the wrong order."], "caution": "Some of these results are doubtful; see the notes after them.", "values": {"mean_charges_e": null}, "structure": {"origin_choice": 2, "cell": {"a": 9.944, "c": 9.71}, "sites": [["Ba", "16h", 0, 0.0438, 0.1918], ["Ir", "4a", 0, 0.75, 0.125]], "relaxed_in": "r²SCAN", "starting_structure": "a calculated one, made by putting other elements into a structure from the Materials Project or the Crystallography Open Database and relaxing it with the learned potential PET-OMat"}, "ground_state": {"method": "r²SCAN", "program": "our DFT code", "energy_above_hull_meV_per_atom": 28, "magnetic_order": "ferromagnetic", "kind_of_order_is_decided_in_this_method": false}, "notes_on_the_results": {"notes": ["A run for this analysis departs from the ground state's: a moment differs by 0.29 μB. So one of the two isn't converged, or they are in different states. For that reason its figures, which follow, don't count as the crystal's values.", "Bader charges, in e, as each element's mean: Ba +0.55 and Ir −2.20.", "The atoms' regions have mean volumes, in Å³, of: Ba 48.8 and Ir 44.9.", "The remaining notes are on the crystal's structure and ground state.", "The crystal lies 28 meV per atom above another structure of this formula, one from OQMD in space group Cmmm.", "The magnetic order is undecided, since no order with opposed spins was tried."]}, "run_times": {"this_property": ["Our DFT code, r²SCAN single point with Bader charges, 2 runs (10 atoms, 192 k-points, spin-polarised): 33 to 44 s each on 16 vCPUs (AMD EPYC)."]}}